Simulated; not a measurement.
{"formula": "K2PbP2O7", "space_group": "P-1", "property": "spin–orbit splittings at the band edges", "method": {"name": "r²SCAN with spin–orbit coupling", "program": "dft", "known_error": "In our tests on 11 semiconductors with no atom heavier than tellurium, r²SCAN's split-off energies were typically 5% under the measured ones (in Carrier and Wei, arXiv:cond-mat/0403409), while its gaps are usually too narrow, and its spin splittings have had only one test against measurement (Sakano et al., arXiv:1205.3005)."}, "notes": ["The bands, and so the gap, were made self-consistent with spin–orbit coupling, with no atom moved.", "The crystal has an inversion, which with time reversal keeps every level twofold, so no band's spins are split.", "Coordinates of k are in the reciprocal axes of the conventional cell.", "The remaining notes are on the crystal's structure and ground state.", "The gap in r²SCAN is typically 20 to 30% too narrow, by our tests.", "With spin–orbit coupling a gap in r²SCAN is usually too narrow, so it needn't be nearer the real one than the gap without."], "structure": {"cell": {"a": 5.646, "b": 6.928, "c": 10.053, "alpha": 103.23, "beta": 98.32, "gamma": 105.92}, "sites": [["K", "2i", 0.112, 0.2655, 0.0047], ["K", "2i", 0.329, 0.5925, 0.7672], ["Pb", "2i", 0.139, 0.1442, 0.378], ["P", "2i", 0.2742, 0.6722, 0.3732], ["P", "2i", 0.4834, 0.8877, 0.176], ["O", "2i", 0.0565, 0.7601, 0.3529], ["O", "2i", 0.2015, 0.4477, 0.279], ["O", "2i", 0.2461, 0.9851, 0.817], ["O", "2i", 0.3086, 0.0239, 0.1844], ["O", "2i", 0.3771, 0.6915, 0.0541], ["O", "2i", 0.3857, 0.6955, 0.5244], ["O", "2i", 0.4962, 0.1868, 0.6802]], "relaxed_in": "r²SCAN", "starting_structure": "a guess, made by putting other elements into another crystal's structure, and relaxing or resizing it with learned potentials"}, "values": {"r²SCAN_gap_without_the_coupling_eV": 4.86, "r²SCAN_gap_with_the_coupling_eV": 4.42, "valence_top_at": "near k = (0.25, 0.42, −0.5)", "conduction_bottom_at": "zone-boundary point k = (0, 0.5, 0)", "valence_spin_splitting_meV": 0, "valence_spin_splitting_coefficient_α_eV_Å": 0, "conduction_spin_splitting_meV": 0, "conduction_spin_splitting_coefficient_α_eV_Å": 0}, "ground_state": {"method": "r²SCAN", "program": "dft", "energy_above_hull_meV_per_atom": 0, "magnetic_order": "none"}, "notes_on_the_results": {"notes": ["Without the coupling, neither edge is a threefold level that lies clear of the other bands, so no split-off energy is given."]}, "run_times": {"this_property": ["r²SCAN+SOC single point with band energies (24 atoms, 36 k-points, with a search for the band edges over many further k-points): 23 s on 16 vCPUs (Intel Xeon)."]}}